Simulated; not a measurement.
{"formula": "Na4Ce3MnSe8", "space_group": "R-3m", "property": "band gap", "method": {"name": "HSE06, without phonons or spin–orbit coupling", "program": "The DFT code, with its own PAW data", "known_error": "In our tests on 44 magnetic insulators of 3d metals, HSE06 missed the measured gap, mostly an edge of absorption, by 0.7 eV on average, and was usually too wide."}, "notes": ["HSE06 can hold up moments and open a false gap in a compound that is really a metal, as many with one d electron or a mixed valence are.", "The remaining notes are on the crystal's structure and ground state.", "r²SCAN leaves the 4f electron of trivalent Ce at the Fermi level, which can make an insulator a metal. A partly filled 4f shell has several states in r²SCAN, and a calculation can end in one that is up to 0.1 eV per atom above the lowest.", "Without a U, r²SCAN+rVV10 can turn an insulating sulfide or selenide with moments into a metal, as r²SCAN did GaV₄S₈ in our tests, though most such metals had no gap in HSE06 either.", "r²SCAN+rVV10 can give a metal moments that are too large, or that the real one lacks, and can choose the wrong order."], "caution": "The crystal's structure or ground state is in some doubt; see the notes after the results.", "values": {"band_gap_eV": 0.98, "gap_type": null, "least_direct_gap_eV": null}, "structure": {"cell": {"a": 8.341, "c": 20.536}, "sites": [["Na", "3a", 0, 0, 0], ["Na", "9e", 0.5, 0, 0], ["Ce", "9d", 0.5, 0, 0.5], ["Mn", "3b", 0, 0, 0.5], ["Se", "6c", 0, 0, 0.2473], ["Se", "18h", 0.1614, 0.8386, 0.577]], "relaxed_in": "r²SCAN+rVV10", "starting_structure": "a calculated one from the Alexandria database"}, "ground_state": {"method": "r²SCAN+rVV10", "program": "dft", "energy_above_hull_meV_per_atom": 14, "band_gap_eV": 0.0, "magnetic_order": "ferromagnetic", "kind_of_order_is_decided_in_this_method": false}, "notes_on_the_results": {"notes": ["By itself the majority spin has a gap of 0.98 eV, and the minority spin one of 1.65.", "The band edges were sought over the whole zone, but the least direct gap wasn't.", "HSE06's state is the lowest that the DFT code found in a search among other orbitals, spin states and valences, in the ground state's cell and magnetic order.", "It lies 11 meV per atom below the state that HSE06 reaches without a search, which has no gap.", "Atoms of Ce whose moments are alike in size in r²SCAN+rVV10, at about 0.74 μB, have from 0.07 to 1.01 μB in it.", "Its electrons have less symmetry than the structure, which wasn't relaxed in that state.", "A distortion would probably widen the gap.", "The search can miss a lower state, and doesn't try orders of the charges or orbitals that need a larger cell.", "The gap is from a k-mesh of 50 points, and changes by under 1% on one of 182.", "The structure was relaxed as a metal's, since r²SCAN+rVV10 leaves it no gap.", "The remaining notes are on the crystal's structure and ground state.", "The magnetic order is undecided, since the lowest states are too close to rank with confidence.", "The ground state's Fermi level lies less than 0.1 eV below a gap of about 0.7 eV, with 1 hole between them for every 16 atoms."]}, "run_times": {"this_property": ["HSE06 single point (16 atoms, 50 k-points, spin-polarised): 2.1 min on 16 vCPUs (Intel Xeon).", "HSE06 search for a lower state of the electrons (16 atoms, 50 k-points, spin-polarised): 74 min on 16 vCPUs (Intel Xeon).", "HSE06 single point with a search for the band edges (16 atoms, 50 k-points, spin-polarised): 95 s on 16 vCPUs (Intel Xeon).", "HSE06 single point with a search for the band edges, on a denser k-mesh (16 atoms, 182 k-points, spin-polarised): 5.8 min on 16 vCPUs (Intel Xeon).", "Together these used 22 vCPU-hours."]}}